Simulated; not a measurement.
{"formula": "(H3O)2C2O2N8", "space_group": "C2/m", "property": "Bader charges", "method": {"name": "r²SCAN+rVV10, with Bader's analysis of the density", "program": "our DFT code", "known_error": "In our tests on over 100 crystals, our DFT code's and VASP's mean charges of an element differed by 0.01 e in the median, and by about 0.3 e at most, in perchlorates, where our DFT code's match a calculation with all the electrons."}, "notes": ["Sites are numbered by element in the order of the structure's list, and are given only where an element's atoms differ by 0.05 e or more.", "A Bader charge is not an oxidation state: in a salt it's usually smaller, and in an alloy it also counts how the atoms share the space.", "Our own script averages the atoms' charges, and gives any maximum of the density on a bond between two like atoms of a non-metal or metalloid to those atoms.", "The remaining notes are on the crystal's structure and ground state.", "In a crystal of molecules, the gap in r²SCAN+rVV10 was typically 35 to 45% narrower than by G₀W₀ in our tests."], "caution": "The crystal's structure or ground state is in some doubt; see the notes after the results.", "values": {"mean_charges_e": {"C": 1.07, "H": 0.68, "O": -0.97, "N": -0.29}, "charges_of_unlike_sites_e": {"O1": -0.64, "O2": -1.31, "N1": -0.07, "N2": -0.22, "N3": -0.15, "N4": -0.71}, "mean_basin_volumes_Å3": {"C": 6.5, "H": 1.3, "O": 14.7, "N": 11.3}}, "structure": {"cell": {"a": 7.568, "b": 5.935, "c": 8.542, "beta": 116.79}, "sites": [["C", "4i", 0.0233, 0, 0.0906], ["H", "4i", 0.3785, 0, 0.8088], ["H", "4i", 0.3305, 0, 0.5841], ["H", "4i", 0.4236, 0, 0.2555], ["O", "4i", 0.3036, 0, 0.9349], ["O", "4i", 0.4288, 0, 0.712], ["N", "4i", 0.0197, 0, 0.6731], ["N", "4i", 0.1125, 0, 0.8477], ["N", "4i", 0.1689, 0, 0.3706], ["N", "4i", 0.2014, 0, 0.2299]], "relaxed_in": "r²SCAN+rVV10", "starting_structure": "a measured one from the Crystallography Open Database"}, "ground_state": {"method": "r²SCAN+rVV10", "program": "our DFT code", "energy_above_hull_meV_per_atom": 440, "magnetic_order": "none"}, "notes_on_the_results": {"notes": ["The remaining notes are on the crystal's structure and ground state.", "Its volume ends 12% smaller and its cell's b ends 7% shorter than in the measured structure from which it began. The calculation leaves out thermal and zero-point expansion.", "Learned potentials relaxed some other structures of this formula and put them higher, and DFT didn't calculate them, so one may still be lower."]}, "run_times": {"this_property": ["Our DFT code, r²SCAN+rVV10 single point with Bader charges (20 atoms, 240 k-points): 9 s on 16 vCPUs (AMD EPYC)."]}}